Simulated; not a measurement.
{"formula": "CaAu2Sn", "space_group": "Fm-3m", "property": "plasma frequency and Fermi velocity", "method": {"name": "r²SCAN", "program": "The DFT code and BoltzTraP2 26.3.1", "known_error": "In our tests on 28 metals, its plasma frequencies missed the measured ones by 13% in the median and were mostly too high, most of all in the magnets Fe and FeSn, at 1.7 and 2.6 times the measured."}, "notes": ["BoltzTraP2 interpolated the bands from 84 irreducible k-points. The sums over the Fermi surface are at 300 K, without spin–orbit coupling. The plasma frequency is Drude's, unscreened. All electrons are taken to have one mean free path λ, which isn't calculated. Correlations that make electrons heavier are left out."], "structure": {"cell": {"a": 7.016}, "sites": [["Ca", "4a", 0, 0, 0], ["Au", "8c", 0.25, 0.25, 0.25], ["Sn", "4b", 0.5, 0.5, 0.5]], "relaxed_in": "r²SCAN", "starting_structure": "a calculated one from the Open Quantum Materials Database"}, "values": {"plasma_frequency_eV": 6.27, "rms_fermi_velocity_1e5_m_per_s": 9.75, "resistivity_times_mean_free_path_1e-16_ohm_m2": 13.4}, "ground_state": {"method": "r²SCAN", "program": "dft", "energy_above_hull_meV_per_atom": 52, "magnetic_order": "none"}, "notes_on_the_results": {"notes": ["On their own k-mesh, these sums have 0.34 states per eV and atom at the Fermi level.", "The remaining notes are on the crystal's structure and ground state.", "Another structure of this formula, one from Alexandria in space group P6_3/mmc, lies 32 meV per atom below the crystal."]}, "run_times": {"this_property": ["r²SCAN single point with band energies, 3 runs (4 atoms, 8×8×8 k-mesh): from 8 s (bands at 45 k-points) to 13 s (bands at 320 k-points) on 4 vCPUs (AMD EPYC), summing to 29 s.", "BoltzTraP2, band interpolation and Boltzmann transport, 2 runs (4 atoms, 4 bands): 7 s (45 irreducible k-points) and 7 s (84 irreducible k-points) on 4 vCPUs (AMD EPYC).", "Together these used 2.9 vCPU-minutes."]}}